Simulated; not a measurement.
{"formula": "Bi4SiTe7", "space_group": "P-3m1", "property": "lattice thermal conductivity", "of": {"temperature_K": 300}, "method": {"name": "harmonic phonons by finite displacements in r²SCAN+rVV10", "program": "Our DFT code for the forces and phonopy 4.13 for the interpolation, with our own scripts for the force constants and sums", "known_error": "In our tests of r²SCAN, 11 of 136 crystals with a measured structure had an imaginary mode, and in 7 crystals whose lowest mode was at 20i to 73i cm⁻¹, VASP's lay within 9 cm⁻¹ of it."}, "notes": ["The vibrations are calculated without spin–orbit coupling, which can shift them with such heavy atoms.", "The remaining notes are on the crystal's structure and ground state.", "Without spin–orbit coupling, the gap in r²SCAN+rVV10 of a compound of Pb, Bi or Po can be far wider than the real one, as it is in PbTe and Bi₂Te₃.", "With spin–orbit coupling a gap in r²SCAN+rVV10 is usually too narrow, so it needn't be nearer the real one than the gap without."], "caution": "Some of these results are doubtful; see the notes after them.", "values": {"conductivity_W_per_m_K": null}, "structure": {"cell": {"a": 4.336, "c": 24.426}, "sites": [["Bi", "2d", "1/3", "2/3", 0.1502], ["Bi", "2d", "1/3", "2/3", 0.4154], ["Si", "1a", 0, 0, 0], ["Te", "1b", 0, 0, 0.5], ["Te", "2c", 0, 0, 0.2217], ["Te", "2d", "1/3", "2/3", 0.6559], ["Te", "2d", "1/3", "2/3", 0.936]], "relaxed_in": "r²SCAN+rVV10", "starting_structure": "a calculated one from the Alexandria database"}, "ground_state": {"method": "r²SCAN+rVV10", "program": "our DFT code", "energy_above_hull_meV_per_atom": 76, "magnetic_order": "none"}, "notes_on_the_results": {"notes": ["No conductivity was calculated, since the Boltzmann equation needs every phonon to be real.", "There are imaginary modes at 4 of the 4 wavevectors that were calculated. The lowest calculated mode is 25i cm⁻¹ at L. It has 48% of its kinetic energy on Bi and 45% on Si, and moves the atoms mostly perpendicular to c. Si moves furthest. So the crystal would distort at 0 K, unless zero-point motion prevents it. Heat can make such a structure stable, which harmonic phonons can't show."]}, "run_times": {"this_property": ["Our DFT code, r²SCAN+rVV10 single point, 47 runs: from 11 s (12 atoms, 200 k-points) to 2.8 min (24 atoms, 100 k-points) on 16 vCPUs (AMD EPYC), summing to 64 min.", "Our DFT code, r²SCAN DFPT permittivity and Born charges with their ground state (12 atoms, 144 k-points, 288-point k-mesh for the density and further k-points of its own for the field's response): 1.7 min on 16 vCPUs (AMD EPYC).", "phonopy, phonon spectrum and thermal properties from given force constants (12 atoms): 4 s on 4 vCPUs (AMD EPYC).", "phonopy, phonon density of states from given force constants (12 atoms): 3 s on 4 vCPUs (AMD EPYC).", "Together these used 17 vCPU-hours."]}}